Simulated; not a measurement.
{"material": "SnS on ZrS₂", "family": "stacked monolayers of unlike semiconductors", "design": {"first": "ZrS2", "second": "SnS"}, "what": "The band offsets of one monolayer on another. The barrier for an electron is the second sheet's conduction edge less the first's, and for a hole the first's valence edge less the second's. Where a sheet's two faces are of different elements, the one named last faces the other sheet. A polar sheet's free structure may be given either way up. No sheet's stability was tested. Structures are Cartesian, in Å.", "method": "Each free sheet is relaxed in r²SCAN+rVV10 within its structure type, after a rough relaxation in PBEsol. Its band edges against the vacuum are HSE06's, with r²SCAN's shift by spin–orbit coupling. A slightly strained common cell, relaxed in r²SCAN+rVV10, adds the dipole that joining makes. It stands for a twisted or incommensurate stack, on which the spacing and binding depend. The sheets' mixing of states and screening of each other are left out, as are excitons, and an alloy is one ordered cell. All is in VASP, without spin polarisation.", "check_against_measurements": {"summary": "No barrier for electrons was scored against a measurement in this family. Five between dichalcogenides of Mo, W or Pt were missed by 0.07 eV on average (Baranowski 2017, Li 2021, Catanzaro 2023, Zhao 2024, Zhang 2025). The one that was found for another sheet, from MoS₂ into BN, is converted from two measurements for holes that disagree (Xing 2020, Huberich 2026), and the calculation is 1.3 eV under their mean. The barrier for holes failed its check, mostly through doubtful measurements that it missed by up to 2.8 eV, as from WSe₂ into SnS₂ (Zribi 2019). It was 0.4 to 0.5 eV too small into BN from three dichalcogenides (Ulstrup 2019, Sushko 2020, Magorrian 2022), and 0.4 too large from MoSe₂ into PbI₂ (Xiao 2020). From WS₂ into GaS it is 0.97 eV, against 0.58 for stoichiometric GaS and 0.92 for a sulphur-poor film (Lu 2021). The least change below is a guess from those misses. No binding energy was checked.", "properties": {"barrier for electrons": {"bar": "unchecked", "least_change_taken_as_resolved": "0.6 eV"}}, "failed": {"barrier for holes": "an error in a change of 1.12 eV, against a bar of 0.35 and 1.07 for predicting no change, mostly through three doubtful measurements among nine"}}, "caution": "Some of these results are doubtful; see the notes after them.", "first": {"name": "ZrS2", "formula": "ZrS2", "structure_type": "octahedra, like CdI₂", "edges_against_the_facing_vacuum_eV": {"r2SCAN": {"valence": -6.782, "conduction": -5.244}, "HSE06": {"valence": -7.099, "conduction": -5.074}, "HSE06_with_spin_orbit_shift": {"valence": -7.056, "conduction": -5.076}}, "edges_in_this_cell's_zone": ["Γ", "M"], "gap_eV": 1.981, "least_direct_gap_eV": 2.562, "vacuum_rise_from_far_to_facing_side_eV": -0.0, "before_relaxing": {"symbols": ["S", "Zr", "S"], "cell": [[3.6751, 0.0, 0.0], [-1.83755, 3.18273, 0.0], [0.0, 0.0, 16.900193]], "positions": [[-0.0, 2.12182, 7.0], [0.0, 0.0, 8.450097], [1.83755, 1.06091, 9.900193]]}, "relaxed": {"symbols": ["S", "Zr", "S"], "cell": [[3.678316, 0.0, 0.0], [-1.839158, 3.185515, 0.0], [0.0, 0.0, 16.88292]], "positions": [[-0.0, 2.123677, 7.0], [-0.0, 0.0, 8.44146], [1.839158, 1.061838, 9.88292]]}}, "second": {"name": "SnS", "formula": "SnS", "structure_type": "puckered, like black phosphorus", "edges_against_the_facing_vacuum_eV": {"r2SCAN": {"valence": -4.925, "conduction": -3.03}, "HSE06": {"valence": -5.128, "conduction": -2.912}, "HSE06_with_spin_orbit_shift": {"valence": -5.123, "conduction": -2.997}}, "edges_in_this_cell's_zone": ["0.56 Å⁻¹ from Γ", "0.66 Å⁻¹ from Γ"], "gap_eV": 2.126, "least_direct_gap_eV": 2.324, "vacuum_rise_from_far_to_facing_side_eV": -0.0, "before_relaxing": {"symbols": ["Sn", "S", "Sn", "S"], "cell": [[4.026, 0.0, 0.0], [0.0, 4.4408, 0.0], [0.0, 0.0, 16.5864]], "positions": [[0.0, 0.177632, 9.5864], [2.013, 2.042768, 9.5864], [2.013, 2.398032, 7.0], [0.0, -0.177632, 7.0]]}, "relaxed": {"symbols": ["Sn", "S", "Sn", "S"], "cell": [[3.966142, 0.0, 0.0], [0.0, 4.347258, 0.0], [0.0, 0.0, 16.953471]], "positions": [[0.0, 0.215361, 9.953471], [1.983071, 1.958268, 9.53263], [1.983071, 2.38899, 7.0], [0.0, 4.131897, 7.420841]]}}, "alignment": "type II, with electrons in ZrS₂ and holes in SnS, 0.51 eV apart", "barriers_from_first_into_second_eV": {"electron": 1.614, "hole": -1.469}, "stack": {"principal_strains": [[0.0012, -0.0107], [0.011, -0.0012]], "spacing_A": 3.194, "rigid_binding_meV_per_A2": 17.86, "rise_of_second_sheet_by_the_dipole_eV": -0.464, "before_relaxing": {"symbols": ["S", "Zr", "S", "S", "Zr", "S", "S", "Zr", "S", "S", "Zr", "S", "S", "Zr", "S", "S", "Zr", "S", "S", "Zr", "S", "S", "Zr", "S", "S", "Zr", "S", "S", "Zr", "S", "S", "Zr", "S", "S", "Zr", "S", "Sn", "S", "Sn", "S", "Sn", "S", "Sn", "S", "Sn", "S", "Sn", "S", "Sn", "S", "Sn", "S", "Sn", "S", "Sn", "S", "Sn", "S", "Sn", "S", "Sn", "S", "Sn", "S", "Sn", "S", "Sn", "S"], "cell": [[9.644557, 0.0, 0.0], [2.875393, 14.44146, 0.0], [0.0, 0.0, 23.715391]], "positions": [[9.737739, 11.232246, 7.0], [9.065481, 13.238005, 8.44146], [7.674376, 11.633398, 9.88292], [6.28327, 10.028791, 7.0], [5.611013, 12.03455, 8.44146], [4.219907, 10.429943, 9.88292], [9.018891, 7.621881, 7.0], [8.346633, 9.62764, 8.44146], [6.955528, 8.023033, 9.88292], [2.828802, 8.825336, 7.0], [2.156545, 10.831095, 8.44146], [10.409996, 9.226488, 9.88292], [5.564422, 6.418426, 7.0], [4.892165, 8.424185, 8.44146], [3.501059, 6.819578, 9.88292], [8.300042, 4.011516, 7.0], [7.627785, 6.017275, 8.44146], [6.236679, 4.412669, 9.88292], [2.109954, 5.214971, 7.0], [1.437696, 7.22073, 8.44146], [9.691148, 5.616123, 9.88292], [4.845574, 2.808061, 7.0], [4.173317, 4.81382, 8.44146], [2.782211, 3.209214, 9.88292], [7.581194, 0.401151, 7.0], [6.908937, 2.40691, 8.44146], [5.517831, 0.802304, 9.88292], [1.391106, 1.604606, 7.0], [0.718848, 3.610365, 8.44146], [8.972299, 2.005759, 9.88292], [7.002119, 13.639156, 7.0], [3.454468, 1.203455, 8.44146], [4.938756, 14.040308, 9.88292], [3.54765, 12.435701, 7.0], [0.0, 0.0, 8.44146], [11.128844, 12.836853, 9.88292], [5.07466, 11.090523, 13.76192], [7.51492, 10.009076, 14.182761], [7.908871, 10.187931, 16.715391], [8.656841, 12.716849, 16.29455], [9.050792, 12.895705, 13.76192], [11.491053, 11.814258, 14.182761], [11.885004, 11.993114, 16.715391], [12.632974, 14.522032, 16.29455], [2.790818, 5.674975, 13.76192], [5.231078, 4.593528, 14.182761], [5.62503, 4.772384, 16.715391], [6.372999, 7.301302, 16.29455], [6.766951, 7.480158, 13.76192], [9.207211, 6.398711, 14.182761], [9.601162, 6.577566, 16.715391], [10.349132, 9.106484, 16.29455], [10.743083, 9.28534, 13.76192], [3.538787, 8.203893, 14.182761], [3.932739, 8.382749, 16.715391], [4.680708, 10.911667, 16.29455], [0.506976, 0.259428, 13.76192], [5.822629, 13.61944, 14.182761], [6.216581, 13.798296, 16.715391], [4.089157, 1.885755, 16.29455], [4.483109, 2.06461, 13.76192], [6.923369, 0.983163, 14.182761], [7.31732, 1.162019, 16.715391], [8.06529, 3.690937, 16.29455], [8.459241, 3.869793, 13.76192], [1.254945, 2.788346, 14.182761], [1.648897, 2.967202, 16.715391], [2.396866, 5.496119, 16.29455]]}, "relaxed": {"symbols": ["S", "Zr", "S", "S", "Zr", "S", "S", "Zr", "S", "S", "Zr", "S", "S", "Zr", "S", "S", "Zr", "S", "S", "Zr", "S", "S", "Zr", "S", "S", "Zr", "S", "S", "Zr", "S", "S", "Zr", "S", "S", "Zr", "S", "Sn", "S", "Sn", "S", "Sn", "S", "Sn", "S", "Sn", "S", "Sn", "S", "Sn", "S", "Sn", "S", "Sn", "S", "Sn", "S", "Sn", "S", "Sn", "S", "Sn", "S", "Sn", "S", "Sn", "S", "Sn", "S"], "cell": [[9.644557, 0.0, 0.0], [2.875393, 14.44146, 0.0], [0.0, 0.0, 23.036693]], "positions": [[9.725269, 11.241473, 7.006186], [9.066671, 13.232736, 8.457619], [7.666537, 11.633271, 9.915106], [6.283421, 10.033952, 7.0], [5.61112, 12.03031, 8.441913], [4.223346, 10.429682, 9.901412], [9.008431, 7.615601, 7.011502], [8.349357, 9.631149, 8.463185], [6.958145, 8.022395, 9.90438], [2.822265, 8.821347, 7.001792], [2.155948, 10.826854, 8.454881], [10.418649, 9.22695, 9.90388], [5.559575, 6.41499, 7.009977], [4.896287, 8.433382, 8.449826], [3.510749, 6.821702, 9.912924], [8.299363, 4.005465, 7.015525], [7.633543, 6.017186, 8.453435], [6.244413, 4.414487, 9.924274], [2.103992, 5.211012, 7.010822], [11.08561, 7.224452, 8.447234], [9.699528, 5.616943, 9.92655], [4.845092, 2.806421, 7.015406], [4.178174, 4.818487, 8.458305], [2.795682, 3.213429, 9.921806], [7.573354, 0.402568, 7.015721], [6.911769, 2.410321, 8.466543], [5.517081, 0.801005, 9.915422], [1.381761, 1.605977, 7.017909], [10.369042, 3.614661, 8.471037], [8.976341, 2.008466, 9.925488], [7.000083, 13.641797, 7.008355], [3.453524, 1.203973, 8.454322], [4.949905, 14.037682, 9.912518], [3.53483, 12.443365, 7.005032], [-0.002847, -0.003386, 8.459906], [11.132403, 12.83791, 9.921929], [5.094641, 11.091291, 13.130824], [7.521236, 10.007284, 13.4767], [7.917234, 10.180573, 16.027732], [8.650177, 12.720434, 15.642475], [9.06131, 12.892707, 13.096265], [11.497075, 11.810705, 13.486045], [11.887814, 11.985833, 16.031489], [0.103625, 0.081859, 15.643119], [2.791301, 5.655726, 13.090348], [5.21721, 4.60891, 13.498616], [5.626094, 4.757764, 16.036693], [6.355977, 7.311752, 15.674878], [6.764049, 7.457303, 13.13395], [9.196421, 6.425126, 13.487406], [9.606258, 6.563111, 16.032851], [10.340441, 9.115187, 15.689398], [10.752028, 9.272153, 13.156069], [3.537848, 8.217109, 13.472018], [3.938037, 8.369826, 16.026497], [4.667201, 10.915592, 15.664302], [0.50742, 0.249152, 13.095815], [5.829362, 13.634467, 13.489814], [6.226665, 13.791981, 16.030876], [4.082108, 1.8911, 15.643143], [4.487539, 2.060737, 13.096164], [6.923977, 0.998562, 13.481394], [7.328398, 1.153816, 16.023578], [8.045238, 3.700419, 15.622098], [8.465507, 3.863395, 13.076775], [1.241716, 2.794317, 13.486083], [1.658173, 2.956872, 16.027865], [2.380149, 5.504356, 15.641085]]}}, "notes_on_the_results": {"warnings": ["Whatever its alignment is said to be, the junction has next to no gap, by HSE06's or r²SCAN's edges or at the k-points of the strained stack. Electrons can then cross between the sheets, which the stack's coarse k-mesh counts badly, so the dipole, the barriers and the type of alignment are unreliable."]}, "run_times": ["r²SCAN+rVV10 relaxation of a free sheet in VASP, on 9×9 k-points (3 atoms): 298 s on 16 vCPUs (Intel Xeon).", "r²SCAN and HSE06 bands of a free sheet in VASP, on 12×12 k-points, 2 runs (3 to 4 atoms): 104 to 526 s each on 16 vCPUs (AMD EPYC, Intel Xeon).", "r²SCAN bands of a free sheet with spin–orbit coupling in VASP, on 24×24 k-points (3 atoms): 201 s on 16 vCPUs (AMD EPYC).", "r²SCAN+rVV10 relaxation of a free sheet in VASP, on 8×8 k-points (4 atoms): 1,563 s on 16 vCPUs (AMD EPYC).", "r²SCAN bands of a free sheet with spin–orbit coupling in VASP, on 36×36 k-points (4 atoms): 2,094 s on 16 vCPUs (AMD EPYC).", "r²SCAN+rVV10 search for the stack's spacing in VASP, on 3×2 k-points (68 atoms): 4,380 s on 60 vCPUs (AMD EPYC).", "r²SCAN+rVV10 relaxation of the stack in VASP, on 3×2 k-points (68 atoms): 3,100 s on 60 vCPUs (AMD EPYC).", "r²SCAN+rVV10 energy and dipole of the stack in VASP, on 3×2 k-points (68 atoms): 1,019 s on 60 vCPUs (AMD EPYC).", "r²SCAN+rVV10 energy and dipole of the stack's lower sheet in VASP, on 3×2 k-points (36 atoms): 354 s on 60 vCPUs (AMD EPYC).", "r²SCAN+rVV10 energy and dipole of the stack's upper sheet in VASP, on 3×2 k-points (32 atoms): 262 s on 60 vCPUs (AMD EPYC)."]}